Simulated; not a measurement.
{"formula": "Ca3SnTe4", "space_group": "P4/mmm", "property": "spin–orbit splittings at the band edges", "method": {"name": "r²SCAN with spin–orbit coupling", "program": "dft", "known_error": "In our tests on 11 semiconductors with no atom heavier than tellurium, r²SCAN's split-off energies were typically 5% under the measured ones (in Carrier and Wei, arXiv:cond-mat/0403409), while its gaps are usually too narrow, and its spin splittings have had only one test against measurement (Sakano et al., arXiv:1205.3005)."}, "notes": ["The bands, and so the gap, were made self-consistent with spin–orbit coupling, with no atom moved.", "The crystal has an inversion, which with time reversal keeps every level twofold, so no band's spins are split.", "The remaining notes are on the crystal's structure and ground state.", "Without spin–orbit coupling, a narrow gap in r²SCAN+rVV10 of a compound of Sb, Te, Hg or Tl can be too wide as well as too narrow.", "With spin–orbit coupling a gap in r²SCAN+rVV10 is usually too narrow, so it needn't be nearer the real one than the gap without."], "values": {"r²SCAN_gap_without_the_coupling_eV": 0.81, "r²SCAN_gap_with_the_coupling_eV": 0.68, "valence_top_at": "X", "conduction_bottom_at": "X", "valence_spin_splitting_meV": 0, "valence_spin_splitting_coefficient_α_eV_Å": 0, "conduction_spin_splitting_meV": 0, "conduction_spin_splitting_coefficient_α_eV_Å": 0}, "structure": {"cell": {"a": 4.486, "c": 12.738}, "sites": [["Ca", "1a", 0, 0, 0], ["Ca", "2h", 0.5, 0.5, 0.2498], ["Sn", "1b", 0, 0, 0.5], ["Te", "1c", 0.5, 0.5, 0], ["Te", "1d", 0.5, 0.5, 0.5], ["Te", "2g", 0, 0, 0.2499]], "relaxed_in": "r²SCAN+rVV10", "starting_structure": "a calculated one, made by putting other elements into a structure from the Materials Project or the Crystallography Open Database and relaxing it with the learned potential PET-OMat"}, "ground_state": {"method": "r²SCAN+rVV10", "program": "dft", "energy_above_hull_meV_per_atom": 12, "magnetic_order": "none"}, "notes_on_the_results": {"notes": ["Without the coupling, neither edge is a threefold level that lies clear of the other bands, so no split-off energy is given."]}, "run_times": {"this_property": ["r²SCAN single point, 2 runs (8 atoms): 7 s (32 k-points) and 12 s (144 k-points) on 4 vCPUs (AMD EPYC).", "r²SCAN single point with band energies, 2 runs (8 atoms, 100 k-points): 11 s (bands at 4 k-points) and 20 s (bands at 69 k-points) on 4 vCPUs (AMD EPYC).", "r²SCAN+SOC single point with band energies (8 atoms, 72 k-points, with a search for the band edges over many further k-points): 65 s on 16 vCPUs (AMD EPYC).", "Together these used 21 vCPU-minutes."]}}